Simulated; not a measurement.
{"formula": "Ag3PO4", "space_group": "P-43n", "property": "point defect", "of": {"defect": "Ag vacancy"}, "method": {"name": "r²SCAN supercell at one k-point, searched from several starting structures in PBEsol, corrected for its size, and set against HSE06's band edges", "program": "VASP 6.6.1, with our DFT code for the band edges and the permittivity, and pydefect 0.10.1 for the correction", "known_error": "This sort of defect wasn't checked systematically, but donors' levels deeper than 0.1 eV were 0.4 eV from measured ones on average, and anion vacancies' 0.6 eV; formation energies were 0.5 eV off for Schottky and Frenkel pairs, nearly all in halides, and a like calculation of neutral oxygen vacancies was 0.8 eV off."}, "notes": ["The remaining notes are on the crystal's structure and ground state.", "A real form can lie above another if it is made at high pressure or temperature. DFT can also misrank two forms, as r²SCAN puts rutile above anatase, and hcp Co above bcc.", "r²SCAN puts Cu's and Ag's filled d levels too high, so such a compound's gap is typically 0.8 to 1.5 eV too narrow, and can close."], "caution": "Some of these results are doubtful; see the notes after them.", "structure": {"cell": {"a": 6.019}, "sites": [["Ag", "6c", 0.25, 0.5, 0], ["P", "2a", 0, 0, 0], ["O", "8e", 0.1488, 0.1488, 0.1488]], "relaxed_in": "r²SCAN", "starting_structure": "a measured one from the Crystallography Open Database"}, "values": {"stable_charges": null, "transition_levels": null, "formation_energy_with_fermi_level_at_valence_band_top_eV": null, "formation_energy_with_fermi_level_in_mid_gap_eV": null}, "ground_state": {"method": "r²SCAN", "program": "our DFT code", "energy_above_hull_meV_per_atom": 12, "magnetic_order": "none"}, "notes_on_the_results": {"notes": ["By its imaginary polar vibration the perfect crystal would distort at 0 K, and these numbers are for the undistorted form.", "Charges from +1 to −1 were calculated, in a supercell of 64 atoms whose images lie 10.4 Å apart. There, at one mean-value k-point, away from Γ, VASP relaxed six defect structures with PBEsol, and then, with r²SCAN, the best at each charge that the defect held. A relaxation stops, often at its first step in the second functional, once it is predicted to gain under 4 meV more in the first or 8 meV in the second, and that gain is counted. One that runs out of steps may have up to 50 meV left. The size correction (after Kumagai and Oba) uses a static permittivity taken as 33. In our DFT code's perturbation theory with r²SCAN a polar vibration is imaginary, at 30i cm⁻¹, so the crystal has no static permittivity of its own, and that vibration is taken as real and very soft.", "The band edges are HSE06's, by our DFT code, 1.8 eV apart. Aligned by the mean electrostatic potential, HSE06's valence-band top lies 0.85 eV below r²SCAN's, and its conduction-band bottom 0.37 eV above r²SCAN's, whose gap is 0.56 eV with the supercell's settings. Unless it is said below, a deep level stays put while those edges move, so its depth changes by that edge's shift.", "The defect's levels aren't settled, since at a charge of +1 and −1 the whole cell rearranged. Started from the same rearrangement, the perfect supercell falls by 0.44 eV in PBEsol, so at the search's rough settings the crystal itself isn't stable.", "These further numbers aren't settled. States at a charge of +1 and −1 aren't counted, since the whole cell rearranged. If they are counted, then by r²SCAN's own states, at +1 and −1, the charge is −1 throughout the gap, and the uncounted state at a charge of +1 misses being stable by 4.69 eV. A carrier in a wide orbital is counted from its band edge there, and moves with it from r²SCAN to HSE06. The energy of so spread a hole depends on the cell. At its one k-point, the perfect crystal's highest filled level lies 0.14 eV below the valence-band top. A rearranged cell's energy may include the 0.44 eV that the perfect supercell gains too. The formation energy in mid-gap is then 0.49 eV, under the conditions of growth that favour the defect most.", "The remaining notes are on the crystal's structure and ground state.", "The crystal lies 12 meV per atom above another structure of this formula, one built by analogy with a form of Ag₃VO₄, in space group C2/c."]}, "run_times": {"this_property": ["Our DFT code, r²SCAN single point (16 atoms, 54 k-points): 9 s on 4 vCPUs (AMD EPYC).", "Our DFT code, HSE06 single point with band energies (16 atoms, 5×5×5 k-mesh, bands at 1 k-point): 52 s on 16 vCPUs (AMD EPYC).", "Our DFT code, r²SCAN single point with band energies (16 atoms, 5×5×5 k-mesh, bands at 4 k-points): 9 s on 4 vCPUs (AMD EPYC).", "Our DFT code, r²SCAN DFPT Γ-point phonons, permittivity and Born charges with their ground state (16 atoms, 256 k-points, 256-point k-mesh for the density and further k-points of its own for the field's response): 7.8 min on 4 vCPUs (Intel Xeon Platinum 8488C).", "pydefect, finite-size charge corrections, 8 runs: 2 s each on 4 vCPUs (AMD EPYC), summing to 16 s.", "Its runs, timed or not, include those on the perfect crystal, and any on an element, but not those behind its hull of competing phases."]}}